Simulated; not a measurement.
{"fragment": "SiHI2", "formula": "SiHI2", "covered_by": "Si*, 14 in the cell, or 13.4 a nm²", "face": "δ-Ni₂Si(100)", "about": "Part of a network of reactions for the thermal atomic layer deposition of Ni2Si on itself. The slab was cut from the crystal at rev-vdW-DF2's lattice (a = 5.016, b = 3.715, c = 7.040 Å), and is 6.9 Å thick, with its lowest 44% of atoms held and Ni outermost. In rev-vdW-DF2 it had the lowest surface energy, by only 1 to 3%, of 57 endings of 9 low-index faces that aren't polar, each in its smallest cell, at chemical potentials midway between those of the film's equilibria with its two neighbouring solids. In rev-vdW-DF2's tests of this slab with Cl, CO and an adatom, a finer k-mesh than the energies' moved an energy of adsorption by up to 0.007 eV (0.5%), a wider cell (where the site was the same) by 0.009 eV (0.7%), and more held layers by 0.07 eV (5.0%), where the percentages are of those energies' mean size. The film is taken to be this form of the crystal, though it may grow in another, or be amorphous.", "method": "Plane-wave PAW DFT in our DFT code. rev-vdW-DF2 made the structures and vibrations, from starts that learned potentials proposed, and r²SCAN+rVV10, optB88-vdW and RPBE are single points on those structures. optB88-vdW is close kin to rev-vdW-DF2, so their agreement shows little. RPBE has no dispersion, so it binds large fragments too weakly, to the slab and to each other. A star marks what is adsorbed. Energies are electronic, with no zero-point energy unless they say so. PET-MAD ran with D3 dispersion. The slab is Ni48Si24, with its lowest 32 atoms held, in a cell of 1.05 nm² by 25 Å, with a dipole correction. Its k-mesh is 2×2 shifted for structures and 3×3 for energies, which are extrapolated from a Gaussian smearing of 0.2 eV. Each energy had a search for lower electronic states. rev-vdW-DF2's also tested for a magnet, and the other methods have spin only where it found one. In a bond or a structure the slab's atoms are marked (s) and the layer's (l), and z is from the slab's highest atom under the layer alone. Atoms count as bonded within 1.22 times the sum of their covalent radii plus 0.1 Å, and hollows of different stacking aren't told apart. Wavenumbers are with the slab held still, so by the reduced mass the stretch of a bond to one of its atoms is too low, by up to about half where that atom is much the lighter. The layer is held still too, so the stretch of a heavy atom's bond to one of its light atoms can be several times too low. The layer serves as the surface. Its atoms stay near their places in the lowest arrangement found in which all touch the slab, and none of the slab's moves by over about 1.8 Å. Each energy is taken against that layer alone. Whatever the equation names is added to the whole layer. Whether such a layer would form, or last at a process's temperature, isn't tested here.", "the_layer_alone_in_rev-vdW-DF2": {"copies_by_their_bonds": {"Si to 2 Ni": 4, "Si to 3 Ni and 2 Si": 4, "Si to 2 Ni and 1 Si": 2, "Si to 3 Ni and 1 Si": 2, "Si to 1 Ni": 2}, "contacts_of_bonding_length_between_copies": {"Si–Si": 18}}, "known_errors": ["Against 9 binding energies of H, O and small molecules on Ru, Rh and Ir, derived from measurements, the mean absolute error was 0.33 eV (29% of the mean size) in rev-vdW-DF2, 0.49 (43%) in r²SCAN+rVV10, 0.33 (29%) in optB88-vdW and 0.29 (25%) in RPBE. In rev-vdW-DF2, all of them were too strong. RPBE's error is mostly that of NH₃ and two alkanes, which it binds too weakly or not at all. In rev-vdW-DF2, 7 differences between them of over 0.2 eV (0.61 on average) were 25% off, and 100% had the right sign. So rev-vdW-DF2 missed our pass mark (0.2 eV and 25%, with differences under 50% off and 85% right in sign). Trends between faces are barely tested. No measured case had a halogen, a precursor or a large ligand, or was on Mo or a compound.", "That check is of clean faces. Among spectators only two values were checked, water's binding among O on Ru and CO's barrier to burning among O on Rh (with 0.44 of a layer, against the measured 0.5), and the mean absolute error was 0.18 eV (20% of the mean size) in rev-vdW-DF2, 0.33 (37%) in r²SCAN+rVV10, 0.18 (21%) in optB88-vdW and 0.27 (30%) in RPBE. These are too few for a pass.", "A lower arrangement may exist. A fragment that is no step's reactant has seldom had such a start.", "Of 161 random states and tops on covered faces, a search twice as long from another seed found one lower by over 0.1 eV for 29 (18%), by 1.12 eV at most, and only a higher one for 25. It found one for 1 of the 2 that had none.", "In 14 random cases with no spin in the narrower cells, VASP's r²SCAN+rVV10 gave the saddles' heights over their two ends within 0.008 eV of this program's on average (1.0% of their mean size), and 0.04 eV at worst."], "search": "The learned potential PET-MAD relaxed 112 starts, and then 64 changes to the lowest. Another learned potential relaxed the lowest again, with more starts. DFT relaxed 5 of the proposed structures.", "reaction": "2 HI(g) + SiH4(g) → SiHI2* + 2.5 H2(g)", "its_energy_eV": {"covered": {"rev-vdW-DF2": -2.73, "r²SCAN+rVV10": -3.02, "optB88-vdW": -2.79, "RPBE": -1.77, "range": "1.25 eV, 48% of their mean size (0.29 eV without RPBE)", "signs": "agree"}, "clean": {"rev-vdW-DF2": -3.98, "r²SCAN+rVV10": -4.37, "optB88-vdW": -3.83, "RPBE": -2.77}}, "rise_from_the_clean_face_eV": {"rev-vdW-DF2": 1.25, "r²SCAN+rVV10": 1.36, "optB88-vdW": 1.04, "RPBE": 1.0, "range": "0.36 eV, 31% of their mean size (0.32 eV without RPBE)", "signs": "agree"}, "in_rev-vdW-DF2": {"bonded": "Si to 1 Si", "bonded_on_the_clean_face": "I to 1 Ni (×2); Si to 3 Ni", "bonds_to_the_slab_Å": {"Si2–Si(l)": [2.35]}, "own_bonds_Å": {"I1–Si2": 2.47, "Si2–H3": 1.49, "Si2–I4": 2.49}, "bader_charge_e": -0.14, "bader_charges_e": {"I1": -0.48, "Si2": 1.43, "H3": -0.62, "I4": -0.47}, "work_function_eV": {"the_layer_alone": 4.92, "with_it": 4.87}, "wavenumbers_cm-1": "12 22 25 47 53 93 252 343 363 632 674 2135", "structure_Å": "I1 0.00 0.00 5.26; Si2 -0.04 1.83 3.60; H3 -1.31 2.58 3.84; I4 1.82 3.44 3.97; Si(l) 0.29 0.88 1.48"}, "doubts": ["Some of these results are doubtful; see the notes after them."], "notes_on_the_results": {"doubts": ["SiHI2* moves an atom of the slab or the layer by 0.83 Å, so it doesn't simply lie on the face as that was cut.", "In rev-vdW-DF2 1 of 6 starts of SiHI2* on the clean face didn't stay as they were. The lowest of those became SiHI* + I*, 0.05 eV below the given state, which may be short-lived."]}, "run_times": ["a search for a fragment's layers with the learned potential PET-MAD (97 atoms): 3,870 s on 16 vCPUs (AMD EPYC).", "anneals by molecular dynamics, and relaxations with a learned potential, and not DFT (86 atoms): 100 s on one shared H100.", "relaxations with a learned potential, and not DFT, 2 runs (86 to 90 atoms): 1 to 20 s each on one shared H100.", "rev-vdW-DF2 relaxation of a slab in our DFT code, 10 runs (86 to 90 atoms): 56 to 157 s each on 16 vCPUs (AMD EPYC, Intel Xeon).", "rev-vdW-DF2 single point on a slab in our DFT code, with a search for lower electronic states, 4 runs (86 to 90 atoms): 45 to 583 s each on 16 vCPUs (AMD EPYC, Intel Xeon).", "a search for a fragment's poses with the learned potential PET-MAD (90 atoms): 891 s on 16 vCPUs (Intel Xeon).", "r²SCAN+rVV10 single point on a slab in our DFT code, with a search for lower electronic states, 2 runs (86 to 90 atoms): 115 to 215 s each on 16 vCPUs (AMD EPYC, Intel Xeon).", "optB88-vdW single point on a slab in our DFT code, with a search for lower electronic states, 2 runs (86 to 90 atoms): 66 to 70 s each on 16 vCPUs (AMD EPYC, Intel Xeon).", "RPBE single point on a slab in our DFT code, with a search for lower electronic states, 2 runs (86 to 90 atoms): 42 to 58 s each on 16 vCPUs (AMD EPYC).", "rev-vdW-DF2 force constants of an adsorbate by finite differences in our DFT code (90 atoms): 570 s on 16 vCPUs (AMD EPYC)."]}